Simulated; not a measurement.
{"formula": "Zn2InSbO6", "space_group": "R3", "property": "band gap", "method": {"name": "HSE06, without phonons or spin–orbit coupling, but for the values that name the coupling", "program": "dft", "known_error": "In our tests on 31 oxides and halides of Zn, Cd, Ga, In, Ge, Sn or Sb, HSE06's gap was nearly always narrower than the measured one, by 0.55 eV on average."}, "notes": ["The change that spin–orbit coupling makes to the gap is from HSE06 made self-consistent with it."], "structure": {"cell": {"a": 5.281, "c": 14.074}, "sites": [["Zn", "3a", 0, 0, 0], ["Zn", "3a", 0, 0, 0.4951], ["In", "3a", 0, 0, 0.218], ["Sb", "3a", 0, 0, 0.7113], ["O", "9b", 0.0022, 0.7089, 0.6197], ["O", "9b", 0.0271, 0.339, 0.7808]], "relaxed_in": "r²SCAN", "starting_structure": "a calculated one, made by putting other elements into a structure from the Materials Project or the Crystallography Open Database and relaxing it with the learned potential PET-OMat"}, "values": {"band_gap_eV": 3.09, "gap_type": "direct", "valence_top_at": "Γ", "conduction_bottom_at": "Γ", "least_direct_gap_eV": 3.09, "band_gap_with_spin_orbit_eV": 3.08, "least_direct_gap_with_spin_orbit_eV": 3.08}, "ground_state": {"method": "r²SCAN", "program": "dft", "energy_above_hull_meV_per_atom": 13, "band_gap_eV": 1.94, "band_gap_with_spin_orbit_eV": 1.92, "magnetic_order": "none"}, "run_times": {"this_property": ["HSE06 single point with band energies, 2 runs (10 atoms): 14 s (50 k-points, bands at 1 k-point) and 23 s (98 k-points, bands at 3 k-points) on 16 vCPUs (AMD EPYC).", "HSE06+SOC single point with band energies (10 atoms, 50 k-points, bands at 1 k-point): 99 s on 16 vCPUs (AMD EPYC).", "Together these used 36 vCPU-minutes."]}}